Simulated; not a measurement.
{"formula": "SnNb(PO4)3", "space_group": "R3c", "property": "surface energy and band edges", "of": {"face": "(1 1 -2 3)", "terminations": ["O, with NbO at 0.44 Å beneath it as cut", "O, with Sn at 0.43 Å beneath it as cut"]}, "method": {"name": "r²SCAN on a slab", "program": "dft"}, "notes": ["The cut isn't flat, but goes round some atoms.", "The cut breaks 3.8 Nb–O (1.94 to 2.00 Å) and 3.8 Sn–O (2.01 Å) bonds per nm², for the two new faces together.", "The slab's two sides differ, so its energy and stress are their means, and any pair of numbers is in the order of the terminations.", "The slab is bare and stoichiometric. A learned potential (PET-OMat) chose its cut.", "The values leave out spin–orbit coupling.", "The remaining notes are on the crystal's structure and ground state.", "In a wide-gap oxide of Ti, V, Nb, Ta, Mo or W, the gap in r²SCAN is typically 0 to 15% below the measured edge of absorption, by our tests."], "caution": "Some of these results are doubtful; see the notes after them.", "structure": {"cell": {"a": 8.679, "c": 22.461}, "sites": [["Sn", "6a", 0, 0, -0.0006], ["Nb", "6a", 0, 0, 0.2125], ["P", "18b", 0.0028, 0.2862, 0.1044], ["O", "18b", 0.0368, 0.2013, 0.7609], ["O", "18b", 0.0392, 0.209, 0.0493], ["O", "18b", 0.1575, 0.4716, 0.1132], ["O", "18b", 0.1666, 0.4689, 0.8259]], "relaxed_in": "r²SCAN", "starting_structure": "a calculated one from the Materials Project", "slab": {"atoms": 170, "thickness_A": 18.8, "surface_cell": {"a": 9.01, "b": 15.03, "gamma": 73.9}}}, "values": {"mean_surface_energy_J_per_m2": null, "ionisation_energy_eV": null, "electron_affinity_eV": null}, "ground_state": {"method": "r²SCAN", "program": "dft", "energy_above_hull_meV_per_atom": 0, "magnetic_order": "none"}, "notes_on_the_results": {"notes": ["As cut, the slab has an electric field inside, from a polar cut or from charge that passes between its sides, and it wasn't relaxed. Another termination of this face needn't have one. Such a field tilts a slab's levels, and makes its energy depend on its thickness. So its figures are unreliable, and none is given as a value."], "on_the_method": {"known_error": "None applies, since it gives no value."}}, "run_times": {"this_property": ["The learned potential PET-OMat, first guess at the structure, which DFT may not use (34 atoms): 11 s on 4 vCPUs (AMD EPYC).", "The learned potential PET-OMat, screening and relaxations of candidate slabs, 6 runs: from 3.8 min (at most 128 atoms, 1 face) to 17 min (at most 200 atoms, 5 faces) on 16 vCPUs (AMD EPYC), summing to 61 min.", "r²SCAN single point, 22 runs: from 14 s (34 atoms, 42 k-points) to 10 min (170 atoms, 24 k-points, cell with vacuum) on 16 vCPUs, summing to 64 min.", "r²SCAN single point, 3 runs (34 atoms, 36 k-points): 45 s to 1.7 min each on 4 vCPUs (Intel Xeon), summing to 3.8 min.", "r²SCAN relaxation in a fixed cell, 5 runs (cell with vacuum): from 44 s (68 atoms, 4 k-points, 10 steps) to 5.7 min (102 atoms, 20 k-points, 12 steps) on 16 vCPUs (AMD EPYC), summing to 13 min.", "HSE06 single point, 3 runs: from 23 s (34 atoms, 16 k-points) to 3.7 min (68 atoms, 9 k-points, cell with vacuum) on 16 vCPUs (AMD EPYC), summing to 7.7 min.", "r²SCAN single point with band energies (34 atoms, 16 k-points, bands at 1 k-point): 12 s on 4 vCPUs (Intel Xeon).", "r²SCAN single point with band energies (170 atoms, 12 k-points, bands at 14 k-points, cell with vacuum): 6.2 min on 16 vCPUs (AMD EPYC).", "Together these used 41 vCPU-hours.", "These runs were for 6 cuts of its faces together."]}}